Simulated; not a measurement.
{"formula": "MnFeF5", "space_group": "C2/c", "property": "lattice thermal conductivity", "of": {"temperature_K": 300}, "method": {"name": "the phonons' Boltzmann equation with three-phonon, four-phonon and isotope scattering but none by spins, and wave-like tunnelling between branches, on forces from r²SCAN+U", "program": "The DFT code, phono3py 4.13 and FourPhonon 1.3, with our own scripts for the force constants", "known_error": "In our tests near 300 K, some in PBEsol, crystals that were too anharmonic for this method or had imaginary modes came out at 0.3 to 4 times the measured value."}, "notes": ["The crystal is taken as perfectly ordered, and any mixing of its elements on one kind of site, as in a solid solution, would usually lower the conductivity, and greatly if their masses differ widely.", "The forces are those of the ferrimagnetic state that was calculated, at 0 K. Heat that the spins carry is left out, and so is their scattering of phonons. That scattering would lower the lattice's part, above all where the spins are disordered. In our test at 300 K, MnF₂, MnO and MnTe, and NiO and Fe₂O₃ with a U, came out at 0.7 to 1.4 times their measured conductivities, but Cr₂O₃ at 3.4 times.", "An element's sites are numbered in the order in which the structure lists them.", "Wavevectors q are in the reciprocal axes of the conventional cell.", "The remaining notes are on the crystal's structure and ground state.", "A non-collinear magnetic order, of which none was calculated, may be lower.", "In our tests on five chlorides and bromides, the gap in r²SCAN with a U was up to 1.5 eV too narrow. We have tested no fluoride, whose gap may be several eV too narrow.", "r²SCAN+U can choose the wrong magnetic order, or give one to a crystal that really has none."], "caution": "Some of these results are doubtful; see the notes after them.", "structure": {"cell": {"a": 8.672, "b": 6.299, "c": 7.5, "beta": 115.89}, "sites": [["Mn", "4e", 0, 0.4653, 0.25], ["Fe", "4a", 0, 0, 0], ["F", "4e", 0, 0.1034, 0.25], ["F", "8f", 0.0216, 0.2998, 0.9613], ["F", "8f", 0.242, 0.0367, 0.6308]], "relaxed_in": "r²SCAN+U (U = 1.7 eV on Mn and 2.5 eV on Fe)", "starting_structure": "a calculated one from the Alexandria database"}, "values": {"conductivity_W_per_m_K": null}, "ground_state": {"method": "r²SCAN+U", "program": "dft", "energy_above_hull_meV_per_atom": 17, "magnetic_order": "ferrimagnetic"}, "notes_on_the_results": {"notes": ["The conductivity isn't settled, since at 300 K the calculated widths of its phonons are on average 18.8% of their frequencies, counting none as over 100%, and we trust this perturbation theory only up to 8%. Without four-phonon scattering, whose calculated rates are unsure once they are so high, the mean width would be 11.1%. The fitted force constants give no imaginary phonon.", "The solution itself came to 1.53 W/(m K), as a mean over directions. That and the figures below may be far off, and count as no values. In our tests, crystals that were too anharmonic mostly came out at 0.4 to 0.9 times their measured conductivities, but CuI at 4 times. The force constants were fitted to the forces in 100 randomly displaced supercells, with Born charges found by perturbation theory with PBEsol+U, on the crystal as relaxed in that, with a U of 3.5 eV on Fe and 3.9 eV on Mn.", "By direction, the solution came to 1.97 W/(m K) along a, 1.17 along b and 1.30 along c, and its principal values are 1.17, 1.30 and 2.13. The lowest lies along b.", "The heat capacity is 2.69 MJ/(m³ K). In displacements as large as classical thermal motion's, the cubic forces are 20% of the harmonic ones. The strongest bonds set that figure, which says little of a loosely held atom. Over all the modes, most of which carry little heat, the phonons' widths are on average 18.8% of their frequencies, and would be 11.1% without four-phonon scattering. Four-phonon collisions make 29% of the scattering of those that carry the heat.", "Half of the heat is carried by phonons below 153 cm⁻¹, and nine tenths below 362, in a spectrum that reaches 652. Half is carried by free paths of over 0.79 nm, in modes that hold 5.3% of the heat capacity. Half is carried by phonons that are faster than 2.7 km/s, and half by those that live longer than 0.28 ps. These medians follow whichever modes still carry the heat, so more scattering can raise them.", "By frequency, in steps of 100 cm⁻¹ from zero, the shares of the heat are 41, 15, 19, 17, 2 and 4%, with 1% above 600. By branch, counted from the lowest at each wavevector, the first 6 carry 7, 20, 5, 3, 3 and 2%, and the other 36 together 60%.", "These are the 8 modes with the largest shares of the heat on this mesh of 630 wavevectors, each with its number of equivalent wavevectors, its frequency, speed and lifetime, and their joint share: branch 2 at q = (0, 0, 1/7), ×2, 27 cm⁻¹, 6.4 km/s, 5.9 ps, 4.6%; branch 2 at q = (0, 1/9, 1/7), ×4, 31 cm⁻¹, 4.9 km/s, 3.9 ps, 2.9%; branch 2 at q = (1/5, 0, 0), ×2, 19 cm⁻¹, 2.1 km/s, 25 ps, 2.4%; branch 2 at q = (1/5, 1/9, 0), ×4, 40 cm⁻¹, 5.4 km/s, 1.8 ps, 1.7%; branch 3 at q = (0, 0, 1/7), ×2, 41 cm⁻¹, 5.6 km/s, 1.9 ps, 1.1%; branch 2 at q = (1/5, 0, −2/7), ×2, 32 cm⁻¹, 4.9 km/s, 3.1 ps, 1.1%; branch 2 at q = (1/5, 0, −1/7), ×2, 38 cm⁻¹, 4.5 km/s, 2.2 ps, 0.9%; branch 3 at q = (0, 1/9, 0), ×2, 37 cm⁻¹, 6.1 km/s, 1.6 ps, 0.9%. The modes nearest Γ also stand for the longer waves that the mesh misses, so their shares, and those of the lowest frequencies, depend on the mesh. The four-phonon rates are sampled at random, so the lifetime and share of a mode that is scattered mostly that way can be far off.", "It would be 25% higher without four-phonon scattering, the same with one isotope of each element, and the same by relaxation times, which treat every collision as resisting the flow. Tunnelling between modes gives 55% of it, or 0.84 W/(m K), which is left out of the shares of the heat above. Our own correction for the longest sound waves, which phono3py's mesh samples poorly, gives 4% of the conductivity. In grains of 100 nm, whose walls scatter every phonon, it is 1.50 W/(m K), or 98% as much. That includes 0.84 W/(m K) of tunnelling, which was calculated again with the walls' scattering added to the modes' widths. Of the heat in those grains, tunnelling aside, half is carried below 169 cm⁻¹ and nine tenths below 365, and the lowest three branches carry 29%. With tunnelling, the conductivity within such a grain is 1.91 W/(m K) along a, 1.16 along b and 1.29 along c. Tunnelling isn't calculated again for the mean values without four-phonon scattering and with one isotope of each element, but is held at 0.84 W/(m K).", "By the fitted force constants, the lowest optical mode at Γ is 47 cm⁻¹, with 98% of its kinetic energy on F (53% on F3 and 45% on F2); and the lowest mode of the waves that double the cell, at q = (1/2, 1/2, 0), is 15 cm⁻¹, moving the atoms mostly along c, with 45% of its kinetic energy on F (32% on F2), 29% on Mn and 26% on Fe. Under 40 cm⁻¹ the fit can be off by tens of cm⁻¹, and can hide a weak instability. A mode can be low because its atoms are heavy, so these shares needn't show which atom is held most loosely.", "At 300 K its phonons are strongly damped. Heat then also shifts their frequencies, which is left out, and can change the value by a third or more.", "A separate calculation of its harmonic spectrum, by frozen waves, found no imaginary mode at its own wavevectors."]}, "run_times": {"this_property": ["Drawing of randomly displaced supercells: 2 s on 4 vCPUs (AMD EPYC).", "r²SCAN+U single point, 104 runs (spin-polarised): from 10 s (56 atoms, 9 k-points) to 61 s (70 atoms, 18 k-points) on 16 vCPUs, summing to 41 min.", "PBEsol+U single point (14 atoms, 63 k-points, spin-polarised): 14 s on 4 vCPUs (AMD EPYC).", "PBEsol+U single point (14 atoms, 245 k-points, spin-polarised): 12 s on 16 vCPUs (AMD EPYC).", "PBEsol+U relaxation (14 atoms, 63 k-points, spin-polarised, 5 steps): 9 s on 16 vCPUs (AMD EPYC).", "PBEsol+U single point with band energies, 2 runs (14 atoms, 245 k-points, spin-polarised): 12 s (bands at 30 k-points) and 19 s (bands at 121 k-points) on 16 vCPUs.", "PBEsol+U DFPT permittivity and Born charges with their ground state (14 atoms, 84 k-points, further k-points of its own for the field's response, spin-polarised): 47 s on 16 vCPUs (AMD EPYC).", "phono3py and FourPhonon, phonon Boltzmann transport with three-phonon scattering and randomly sampled four-phonon processes, after a fit of force constants to given forces (14 atoms, 630 three-phonon q-points): 6.5 min on 16 vCPUs (AMD EPYC).", "Together these used 13 vCPU-hours."]}}